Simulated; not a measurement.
{"formula": "SrCrF5", "space_group": "C2/c", "property": "band gap and magnetic moments under pressure", "method": {"name": "r²SCAN+U (U = 1 eV on Cr), from cells of slightly less and more volume with the shape and atoms relaxed, at 0 K", "program": "dft", "known_error": "In our tests of r²SCAN on nine mostly stiff crystals without moments, the gap's dE/d ln V was on average 1.0 eV from the measured one and its dE/dP 7 meV per GPa, though a soft crystal's error per GPa can be many times that, and those tests say nothing of a magnet's slopes."}, "notes": ["The remaining notes are on the crystal's structure and ground state.", "In our tests on five chlorides and bromides, the gap in r²SCAN with a U was up to 1.5 eV too narrow. We have tested no fluoride, whose gap may be several eV too narrow.", "r²SCAN+U can choose the wrong magnetic order, or give one to a crystal that really has none."], "caution": "The crystal's structure or ground state is in some doubt; see the notes after the results.", "values": {"gap_slope_with_pressure_meV_per_GPa": 25.8, "gap_slope_with_log_volume_eV": -1.74, "least_direct_gap_slope_with_log_volume_eV": -1.74, "log_moment_slope_with_log_volume": 0.05, "hydrostatic_bulk_modulus_GPa": 67.3}, "structure": {"cell": {"a": 9.304, "b": 6.719, "c": 7.722, "beta": 114.6}, "sites": [["Sr", "4e", 0, 0.4531, 0.25], ["Cr", "4a", 0, 0, 0], ["F", "4e", 0, 0.0628, 0.25], ["F", "8f", 0.0124, 0.282, 0.9723], ["F", "8f", 0.2209, 0.0203, 0.613]], "relaxed_in": "r²SCAN+U (U = 1 eV on Cr)", "starting_structure": "a calculated one from the Alexandria database"}, "ground_state": {"method": "r²SCAN+U", "program": "dft", "energy_above_hull_meV_per_atom": 25, "band_gap_eV": 3.27, "magnetic_order": "antiferromagnetic"}, "notes_on_the_results": {"notes": ["With 2% less and more volume (steps of 0.02 in ln V), and the shape and atoms relaxed, in the same magnetic order, the pressure changes by +1.33 and −1.37 GPa, which is a bulk modulus of 67.3 GPa. Each 1% of volume changes a by 0.24%, b by 0.40% and c by 0.31%, and the angles too.", "The r²SCAN+U gap changes by +37 meV when squeezed and by −32 meV when stretched, so dE/d ln V is −1.74 eV and dE/dP is 25.8 meV per GPa.", "The gap stays direct, so the least direct gap has nearly the same slope.", "The integral of the spin density's size, which is 0.44 μB per atom, changes by −0.10% when squeezed and by +0.10% when stretched, so d ln m/d ln V is 0.05.", "The remaining notes are on the crystal's structure and ground state.", "The crystal lies 25 meV per atom above another structure of this formula, one built by analogy with a form of BaCrF₅, in space group P2_12_12_1.", "In rougher runs, whose k-points may differ, another magnetic order has nearly the lowest one's energy, and a gap in r²SCAN+U that is about 0.4 eV narrower."]}, "run_times": {"this_property": ["r²SCAN+U relaxation in a fixed cell, 9 runs (14 atoms, 196 k-points, spin-polarised): from 45 s to 79 s (both of those: 4 steps) on 16 vCPUs (AMD EPYC), summing to 9.3 min.", "r²SCAN+U single point with band energies, 3 runs (14 atoms, 196 k-points, spin-polarised): from 28 s (bands at 97 k-points) to 43 s (bands at 92 k-points) on 16 vCPUs (AMD EPYC), summing to 1.9 min.", "Together these used 3.0 vCPU-hours."]}}